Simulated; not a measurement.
{"formula": "Ta3O7F", "space_group": "Cmmm", "property": "Seebeck coefficient against doping and temperature", "of": {"carriers": "holes"}, "method": {"name": "Boltzmann equation at a constant relaxation time, on r²SCAN's bands with spin–orbit coupling", "program": "The DFT code and BoltzTraP2 26.3.1", "known_error": "In our only tests with gaps over 1 eV in r²SCAN, on three oxides and TiCoSb, whose gaps reach 2.2 eV, it fell short of all 14 measured coefficients, typically by a third."}, "notes": ["BoltzTraP2 interpolated the bands from 440 k-points that symmetry leaves distinct, and misses further points near the edges by about 1 meV.", "Each mass is that of one parabolic band with as many holes and the same conductivity or Seebeck coefficient.", "The values without an axis are for grains of all orientations side by side.", "While one sign of carrier conducts, the coefficient depends on how the relaxation time changes with energy, and not on its length. The second set of values has scattering in proportion to the density of states, which in doped crystals missed measurements by more, nearly always falling short, and sometimes had the wrong sign.", "Doping only moves the Fermi level in the static crystal's bands, which is crude at 10²¹ per cm³. Phonon drag and polarons are left out, and whether the crystal can be so doped or so heated isn't calculated.", "The remaining notes are on the crystal's structure and ground state.", "The gap in r²SCAN is typically 20 to 30% too narrow, by our tests."], "caution": "Some of these results are doubtful; see the notes after them.", "structure": {"cell": {"a": 6.443, "b": 10.71, "c": 3.843}, "sites": [["Ta", "2a", 0, 0, 0], ["Ta", "4i", 0, 0.302, 0], ["O", "2d", 0, 0, 0.5], ["O", "4j", 0, 0.3147, 0.5], ["O", "8p", 0.1913, 0.1463, 0], ["F", "2b", 0.5, 0, 0]], "relaxed_in": "r²SCAN", "starting_structure": "a calculated one from the Materials Project"}, "values": {"net_doping_per_cm3": [1e+18, 1e+19, 1e+20, 1e+21], "seebeck_coefficient_microvolt_per_K": {"300 K": [693, 495, 299, 114], "600 K": [762, 563, 365, 171], "900 K": [804, 606, 408, 213]}, "seebeck_coefficient_with_scattering_by_density_of_states_microvolt_per_K": {"300 K": [623, 426, 241, 99], "600 K": [735, 537, 341, 160], "900 K": [784, 585, 388, 196]}, "seebeck_coefficient_by_axis_microvolt_per_K": {"a": {"300 K": [681, 482, 287, 96], "600 K": [738, 539, 341, 143], "900 K": [782, 584, 386, 194]}, "b": {"300 K": [677, 479, 283, 88], "600 K": [742, 543, 346, 154], "900 K": [798, 600, 403, 215]}, "c": {"300 K": [704, 506, 310, 128], "600 K": [777, 579, 380, 185], "900 K": [814, 615, 417, 219]}}, "conductivity_over_relaxation_time_1e18_per_ohm_m_s": {"300 K": [0.012, 0.12, 1.2, 11], "600 K": [0.011, 0.11, 1.1, 10], "900 K": [0.01, 0.1, 1.0, 9.7]}, "conductivity_over_relaxation_time_by_axis_1e18_per_ohm_m_s": {"a": {"300 K": [0.012, 0.12, 1.2, 10], "600 K": [0.0094, 0.094, 0.93, 8.0], "900 K": [0.0078, 0.078, 0.77, 7.0]}, "b": {"300 K": [0.0049, 0.049, 0.48, 4.0], "600 K": [0.0036, 0.036, 0.36, 3.1], "900 K": [0.0032, 0.032, 0.31, 2.9]}, "c": {"300 K": [0.02, 0.2, 2.0, 20], "600 K": [0.02, 0.2, 2.0, 20], "900 K": [0.019, 0.19, 1.9, 19]}}, "fermi_level_below_the_valence_band_top_eV": {"300 K": [-0.14, -0.08, -0.02, 0.07], "600 K": [-0.34, -0.22, -0.1, 0.05], "900 K": [-0.55, -0.37, -0.19, 0.01]}, "conductivity_mass_in_electron_masses": {"300 K": [2.3, 2.3, 2.3, 2.5], "600 K": [2.6, 2.6, 2.6, 2.8], "900 K": [2.8, 2.8, 2.8, 2.9]}, "seebeck_mass_in_electron_masses": {"300 K": [4.7, 4.7, 4.7, 4.2], "600 K": [4.0, 4.0, 4.0, 3.7], "900 K": [3.7, 3.7, 3.7, 3.6]}, "highest_power_factor_over_relaxation_time_1e10_W_per_m_K2_s": {"300 K": 17, "600 K": 30, "900 K": 44}, "doping_at_that_power_factor_per_cm3": {"300 K": 5e+20, "600 K": 1e+21, "900 K": 1e+21}, "seebeck_coefficient_at_that_power_factor_microvolt_per_K": {"300 K": 165, "600 K": 174, "900 K": 213}, "gap_of_these_bands_eV": 2.78}, "ground_state": {"method": "r²SCAN", "program": "dft", "energy_above_hull_meV_per_atom": 0, "magnetic_order": "none"}, "notes_on_the_results": {"notes": ["The bands have a gap of 2.78 eV, against a gap of 2.79 eV without spin–orbit coupling.", "Within 0.3 eV of their top, the valence bands have maxima at the zone-boundary point k = (0, 1, 0.5) (one valley), at a point near k = (0.33, 0, 0.5) (2 valleys, 0.02 eV lower), at a point near k = (0, 0.28, 0.5) (2 valleys, 0.19 eV lower) and at a point near k = (0.32, 0.99, 0.5) (2 valleys, 0.25 eV lower). Here k is in the reciprocal axes of the conventional cell. Valleys with a barrier of under 15 meV between them count as one.", "The highest power factor is sought among the dopings of 10¹⁷ to 10²¹ per cm³ that give the coefficient the carriers' own sign, and leave the Fermi level within 0.5 eV of the gap. At 900 K it is still rising at one of those limits.", "The remaining notes are on the crystal's structure and ground state.", "Learned potentials relaxed some other structures of this formula and put them higher, and DFT didn't calculate them, so one may still be lower."]}, "run_times": {"this_property": ["r²SCAN+SOC single point with band energies, 3 runs (11 atoms, 72 k-points): from 13 s (bands at 60 k-points) to 20 s (bands at 188 k-points) on 16 vCPUs (AMD EPYC), summing to 53 s.", "BoltzTraP2, band interpolation and Boltzmann transport (11 atoms, 11 bands, 440 irreducible k-points): 8 s on 4 vCPUs (Intel Xeon).", "BoltzTraP2, band interpolation and search for valleys (11 atoms, 11 bands, 440 irreducible k-points): 4 s on 4 vCPUs (Intel Xeon).", "Together these used 15 vCPU-minutes."]}}